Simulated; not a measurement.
{"formula": "Ca3Au4In4", "space_group": "Immm", "property": "electric field gradients and quadrupole couplings", "method": {"name": "r²SCAN", "program": "dft", "known_error": "These runs use's own PAW data, which differ from the ground state's."}, "notes": ["The gradients are for atoms at rest. Vzz is the tensor's principal value of largest size. A coupling is the size of eQVzz/h, for the isotope's tabulated quadrupole moment Q (Stone, IAEA, INDC(NDS)-0833, 2021). A site's number counts its element's sites in the structure's order.", "Spin–orbit coupling is left out, which can move the gradients at and beside Au and In. In our tests it moved some heavy elements' by next to nothing, and Bi's in Bi₂Se₃ by over half."], "caution": "Some of these results are doubtful; see the notes after them.", "structure": {"cell": {"a": 4.4, "b": 7.824, "c": 15.221}, "sites": [["Ca", "2a", 0, 0, 0], ["Ca", "4j", 0.5, 0, 0.3794], ["Au", "4h", 0, 0.1864, 0.5], ["Au", "4i", 0, 0, 0.2211], ["In", "8l", 0, 0.301, 0.3291]], "relaxed_in": "r²SCAN", "starting_structure": "a calculated one from the Alexandria database"}, "values": {"sites": {"Ca1": {"Vzz_1e21_V_per_m2": 0.58, "asymmetry": 0.04, "isotope": "43Ca", "quadrupole_coupling_size_MHz": 0.567, "highest_NQR_line_MHz": 0.122}, "Ca2": {"Vzz_1e21_V_per_m2": 1.71, "asymmetry": 0.72, "isotope": "43Ca", "quadrupole_coupling_size_MHz": 1.69, "highest_NQR_line_MHz": 0.342}, "Au1": {"Vzz_1e21_V_per_m2": -25.4, "asymmetry": 0.97, "isotope": "197Au", "quadrupole_coupling_size_MHz": 336, "highest_NQR_line_MHz": 193}, "Au2": {"Vzz_1e21_V_per_m2": 12.4, "asymmetry": 0.79, "Vzz_axis": "along c", "isotope": "197Au", "quadrupole_coupling_size_MHz": 164, "highest_NQR_line_MHz": 90.4}, "In": {"Vzz_1e21_V_per_m2": -5.65, "asymmetry": 0.91, "isotope": "115In", "quadrupole_coupling_size_MHz": 106, "highest_NQR_line_MHz": 16.3}}}, "ground_state": {"method": "r²SCAN", "program": "dft", "energy_above_hull_meV_per_atom": 14, "magnetic_order": "none"}, "notes_on_the_results": {"notes": ["By Löwdin's projections in the DFT code, Au1's d orbitals hold 9.69 electrons, and dxy + dx²−y² − (dxz + dyz)/2 − dz² is +0.05, with z along the axis of Vzz; Au2's d orbitals hold 9.62 electrons, and dxy + dx²−y² − (dxz + dyz)/2 − dz² is −0.05, with z along the axis of Vzz. These counts move charge from anions to cations, so they compare only between sites with like neighbours, and to about 0.03 electron. A positive imbalance makes Vzz more positive, but uneven p orbitals, which aren't counted, often outweigh it.", "The gradient at Au1 and Au2 is less sure than the known error says. Those of linear gold(I) were 11 to 38% too small, and those of square-planar gold(III) up to 1.9 mm/s off, most of all where the measured one is near zero.", "At Ca1, Ca2 and In, a coarser mesh of k-points may change the gradient by up to a quarter, or by 0.04 × 10²¹ V/m² where it is small.", "Where the asymmetry is near 1, Vzz's sign and axis say little."]}, "run_times": {"this_property": ["r²SCAN single point with electric field gradients (11 atoms, 960 k-points): 86 s on 4 vCPUs (Intel Xeon).", "r²SCAN single point with electric field gradients on a coarser k-mesh as a check (11 atoms, 384 k-points): 50 s on 4 vCPUs (Intel Xeon).", "r²SCAN single point (11 atoms, 384 k-points): 18 s on 16 vCPUs (AMD EPYC).", "Together these used 14 vCPU-minutes."]}}